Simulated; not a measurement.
{"material": "amorphous SiO₂/largely crystalline HfO₂ with an oxide layer of 50% Nb and 50% Sn", "family": "dipole layers between amorphous silica and largely crystalline hafnia", "design": {"dopant": "Sn", "codopant": "Nb", "share": 50}, "added_cations_1e14_per_cm2": {"Nb": 3.63, "Sn": 3.63}, "method": "Learned potentials made this structure. NEP89 quenched the two films, and PET-MAD relaxed them, and then, with every mass set to 25 u, melted the middle of the stack at 5000 K, held it at 3200 K for 4.5 ps, cooled it to 1400 K in 9 ps and then to 100 K, and relaxed it. r²SCAN at 500 eV (PAW, Γ point, dipole correction) then relaxed it for up to 12 steps, towards 0.12 eV/Å. Atoms tagged 0 stayed where the potentials put them, and those tagged 2 moved as one body. The undoped stacks' and crystalline oxides' values were calculated beforehand in the DFT code, with the same PAW files. A threshold shift is the vacuum step of a blank, which is the same stack with a layer of HfO₂, less this stack's.", "check_against_measurements": "This method missed its check: for six elements, differences between mean shifts were 0.32 V off, where 0.25 was allowed and predicting no change gives 0.44. That supports a large change's direction, and not its size. The other quantities are unchecked. No measured shift was compared for Nb. No measured shift was compared for Sn.", "limits": "There is no silicon channel, gate metal or fixed charge, and the layer was put at the interface by hand. The potentials have no explicit long-range electrostatics. PET-MAD's energies favour large dipoles more than r²SCAN's do, so it probably exaggerates differences between layers. The slab's free faces can set its gap. The melt's height is fixed by an assumed volume for each oxide, which the added thickness mostly repeats.", "note": "This is one small glass. Its step scatters from glass to glass by 0.6 to 1.2 V, depending on the layer, so only the mean of many is a prediction. A state's shares are as the DFT code divides it among the atoms, and another division would give other shares.", "zero_of_the_shifts": "The blank only adds HfO₂ to HfO₂, which should shift nothing, yet its vacuum step lies 0.26 ± 0.05 V from that of the stack with no layer, for an unknown cause. So the zero of these shifts is unsure by about that much, and those from the blank were mostly more negative than the measured ones. This layer's mean shift is negative from the blank and positive from the stack with no layer, so the calculation doesn't show which way it moves a threshold.", "threshold_shift_of_all_cells_V": {"mean": -0.095, "standard_error": 0.073, "cells": 119, "mean_from_the_stack_with_no_layer": 0.182}, "r2SCAN": {"vacuum_step_hafnia_less_silica_eV": -2.199, "slab_gap_eV": 2.937, "highest_filled_state_shares": {"O": 0.96, "Si": 0.0, "Hf": 0.02, "Nb": 0.01, "Sn": 0.01}, "lowest_empty_state_shares": {"O": 0.38, "Si": 0.0, "Hf": 0.04, "Nb": 0.43, "Sn": 0.14}, "threshold_shift_V": 0.554, "largest_force_left_eV_per_angstrom": 0.095, "dopants": {"Nb": {"effective_coordination_number": 4.81, "oxygen_bond_angstrom": 1.929, "share_of_its_oxygens_on_Si": 0.16, "share_of_its_oxygens_on_Hf": 0.63}, "Sn": {"effective_coordination_number": 5.24, "oxygen_bond_angstrom": 2.029, "share_of_its_oxygens_on_Si": 0.21, "share_of_its_oxygens_on_Hf": 0.53}}, "Si_O_Si_bridges": 43, "oxygens_on_one_Si": 10, "O_O_bonds": 0}, "structure_from_the_learned_potentials": {"cell_angstrom": [10.5, 10.5, 29.0], "elements": "O Si Si O O Si Si O O Si O O Si O O O O O Si O O O O O O O O O Si O O Si O O O Si Si O O O Si O O O Si O O Si O O Si Si Si O Si O O O O Si O O Si Si Si O Si Si O O O O O O Hf O Hf Hf O O O O Hf Hf O Hf O O O O O O Hf Hf O O Hf Hf O O Hf O O Hf Hf O O O O Hf Hf O O Hf O O Hf O O O O O Hf O O Hf O Hf O Hf O O O O Hf O O O Hf O O O O Hf O Nb O O O O O Sn Nb O Sn O O O O O O Nb O O O Nb O Sn O Sn", "tags": "01110100000101101000111101010101000000001111011110100011100101011101100111221122212122111222121122112212222111121121112212121211122222121122112111111111111111111111111111", "positions_angstrom": [[0.079, 10.281, 7.389], [6.684, 4.4, 11.387], [6.244, 6.442, 9.591], [1.196, 3.856, 9.556], [1.404, 2.57, 7.185], [6.317, 3.576, 8.709], [5.028, 10.358, 6.753], [2.867, 2.865, 5.075], [10.083, 4.404, 7.408], [9.795, 4.608, 5.797], [2.537, 8.238, 8.157], [7.33, 3.724, 10.005], [1.362, 2.436, 5.563], [9.187, 8.174, 11.273], [4.334, 9.668, 10.941], [9.0, 10.304, 5.23], [7.72, 7.008, 9.269], [5.268, 10.115, 8.332], [1.043, 3.939, 7.985], [8.203, 4.44, 5.446], [8.823, 9.127, 8.821], [5.165, 7.642, 9.416], [0.556, 2.354, 11.671], [0.777, 8.89, 9.908], [4.459, 1.349, 6.449], [0.15, 10.316, 11.949], [0.972, 0.906, 5.173], [5.652, 1.483, 11.779], [0.024, 10.211, 5.751], [2.215, 2.973, 13.605], [4.045, 9.175, 6.22], [4.74, 2.511, 10.919], [6.815, 3.069, 7.229], [0.403, 8.743, 5.23], [2.076, 5.134, 7.59], [9.358, 0.05, 8.441], [3.682, 5.298, 7.812], [0.218, 3.483, 5.036], [10.279, 6.094, 5.347], [7.656, 1.917, 5.11], [7.062, 9.601, 14.883], [1.153, 7.983, 12.472], [6.468, 5.987, 11.145], [3.16, 2.224, 11.179], [0.621, 7.326, 5.97], [3.55, 5.276, 9.476], [5.132, 3.942, 11.557], [5.359, 9.24, 9.746], [6.85, 9.266, 10.439], [2.228, 7.192, 5.759], [0.198, 8.799, 11.429], [4.264, 2.882, 5.921], [7.805, 0.562, 5.975], [8.265, 0.832, 7.52], [10.021, 1.17, 11.295], [5.158, 2.579, 9.326], [5.898, 5.191, 8.587], [6.435, 10.212, 5.971], [4.238, 3.925, 7.178], [2.069, 5.124, 10.158], [4.31, 6.599, 7.058], [1.251, 6.478, 9.868], [3.308, 7.849, 6.768], [1.985, 3.012, 12.017], [1.159, 7.744, 8.839], [9.829, 0.969, 9.682], [7.058, 3.302, 5.658], [8.15, 8.366, 10.04], [2.114, 4.627, 11.684], [5.545, 3.432, 5.041], [0.199, 7.421, 7.555], [8.577, 1.411, 11.936], [9.774, 7.33, 20.12], [4.628, 5.394, 18.318], [4.235, 3.713, 22.438], [0.354, 3.716, 23.912], [2.202, 4.134, 15.131], [3.32, 7.075, 18.429], [5.651, 5.468, 21.955], [3.121, 5.463, 22.15], [2.795, 0.212, 23.96], [3.711, 8.819, 13.954], [6.899, 1.962, 23.538], [0.803, 5.395, 19.817], [8.372, 5.463, 22.15], [6.9, 8.961, 23.538], [1.894, 3.71, 20.076], [8.761, 0.479, 16.845], [8.632, 9.348, 14.81], [8.044, 7.211, 23.962], [5.604, 3.716, 23.91], [5.648, 1.966, 21.953], [4.616, 8.85, 16.075], [1.65, 8.96, 23.54], [9.849, 3.662, 20.375], [9.195, 7.542, 16.978], [1.65, 5.462, 23.541], [4.237, 7.213, 22.439], [10.242, 9.558, 18.287], [4.959, 8.65, 18.123], [1.65, 1.962, 23.538], [0.354, 0.216, 23.912], [4.518, 3.644, 20.244], [9.487, 3.713, 22.438], [9.486, 7.214, 22.438], [0.353, 7.217, 23.914], [0.399, 1.967, 21.954], [7.03, 3.75, 20.19], [9.677, 0.437, 20.274], [5.991, 8.876, 19.837], [5.891, 5.448, 19.846], [3.122, 8.962, 22.15], [0.517, 3.654, 15.901], [4.796, 1.624, 15.842], [8.045, 0.212, 23.961], [4.532, 7.215, 20.263], [0.755, 2.012, 19.852], [7.073, 7.131, 20.015], [2.795, 7.21, 23.963], [3.121, 1.964, 22.149], [3.649, 0.058, 16.626], [8.372, 8.963, 22.15], [3.259, 0.271, 18.608], [2.796, 3.712, 23.964], [1.77, 0.247, 20.16], [9.486, 0.214, 22.437], [1.828, 7.117, 19.991], [5.939, 1.979, 19.852], [4.525, 0.164, 20.218], [4.235, 0.214, 22.437], [5.603, 0.217, 23.911], [0.401, 5.467, 21.956], [8.372, 1.964, 22.148], [5.603, 7.216, 23.914], [0.859, 8.948, 19.848], [0.4, 8.966, 21.954], [9.819, 5.348, 18.454], [2.367, 8.953, 18.469], [6.9, 5.462, 23.54], [5.65, 8.966, 21.955], [2.12, 5.346, 18.154], [4.034, 0.965, 14.167], [8.046, 3.712, 23.963], [3.351, 3.695, 18.492], [0.718, 0.343, 15.788], [2.13, 7.728, 14.094], [2.175, 1.948, 18.33], [3.381, 7.359, 16.391], [4.772, 1.952, 18.183], [7.393, 5.393, 18.254], [7.519, 2.0, 18.483], [10.145, 1.91, 16.143], [8.518, 0.211, 18.723], [6.714, 10.434, 13.485], [4.798, 10.391, 12.739], [6.188, 10.497, 16.007], [6.195, 8.239, 15.016], [7.0, 0.205, 20.067], [7.731, 8.952, 18.568], [8.898, 2.17, 14.569], [0.896, 8.143, 15.324], [7.509, 2.108, 13.4], [10.006, 2.344, 18.183], [3.6, 3.359, 16.313], [2.36, 5.917, 14.242], [8.571, 6.971, 18.582], [7.533, 3.89, 12.65], [8.552, 3.736, 18.824], [6.211, 2.481, 14.711], [10.012, 9.296, 16.218]]}, "structure_after_r2SCAN": {"cell_angstrom": [10.5, 10.5, 29.0], "elements": "O Si Si O O Si Si O O Si O O Si O O O O O Si O O O O O O O O O Si O O Si O O O Si Si O O O Si O O O Si O O Si O O Si Si Si O Si O O O O Si O O Si Si Si O Si Si O O O O O O Hf O Hf Hf O O O O Hf Hf O Hf O O O O O O Hf Hf O O Hf Hf O O Hf O O Hf Hf O O O O Hf Hf O O Hf O O Hf O O O O O Hf O O Hf O Hf O Hf O O O O Hf O O O Hf O O O O Hf O Nb O O O O O Sn Nb O Sn O O O O O O Nb O O O Nb O Sn O Sn", "tags": "01110100000101101000111101010101000000001111011110100011100101011101100111221122212122111222121122112212222111121121112212121211122222121122112111111111111111111111111111", "positions_angstrom": [[0.079, 10.281, 7.389], [6.622, 4.323, 11.384], [6.272, 6.407, 9.607], [1.194, 3.851, 9.553], [1.404, 2.57, 7.185], [6.284, 3.552, 8.696], [5.028, 10.358, 6.753], [2.867, 2.865, 5.075], [10.083, 4.404, 7.408], [9.795, 4.608, 5.797], [2.537, 8.238, 8.157], [7.276, 3.647, 10.013], [1.362, 2.436, 5.563], [9.176, 8.237, 11.318], [4.243, 9.586, 10.841], [9.0, 10.304, 5.23], [7.755, 6.991, 9.365], [5.268, 10.115, 8.332], [1.043, 3.939, 7.985], [8.203, 4.44, 5.446], [8.795, 9.145, 8.85], [5.198, 7.6, 9.385], [0.479, 2.393, 11.656], [0.767, 8.875, 9.916], [4.459, 1.349, 6.449], [0.2, 10.342, 11.937], [0.972, 0.906, 5.173], [5.576, 1.395, 11.712], [0.024, 10.211, 5.751], [2.157, 2.904, 13.577], [4.045, 9.175, 6.22], [4.673, 2.456, 10.876], [6.815, 3.069, 7.229], [0.403, 8.743, 5.23], [2.076, 5.134, 7.59], [9.358, 0.05, 8.441], [3.682, 5.298, 7.812], [0.218, 3.483, 5.036], [10.279, 6.094, 5.347], [7.656, 1.917, 5.11], [7.007, 9.364, 14.64], [1.143, 7.971, 12.488], [6.426, 5.911, 11.158], [3.093, 2.176, 11.138], [0.621, 7.326, 5.97], [3.564, 5.259, 9.473], [5.072, 3.865, 11.555], [5.343, 9.198, 9.704], [6.805, 9.252, 10.451], [2.228, 7.192, 5.759], [0.208, 8.811, 11.445], [4.264, 2.882, 5.921], [7.805, 0.562, 5.975], [8.265, 0.832, 7.52], [10.02, 1.157, 11.258], [5.1, 2.568, 9.291], [5.932, 5.179, 8.581], [6.435, 10.212, 5.971], [4.238, 3.925, 7.178], [2.079, 5.111, 10.152], [4.31, 6.599, 7.058], [1.27, 6.47, 9.865], [3.308, 7.849, 6.768], [1.942, 2.99, 11.985], [1.16, 7.738, 8.841], [9.88, 0.979, 9.647], [7.058, 3.302, 5.658], [8.139, 8.388, 10.083], [2.126, 4.594, 11.668], [5.545, 3.432, 5.041], [0.199, 7.421, 7.555], [8.527, 1.308, 11.82], [9.712, 7.028, 19.882], [4.53, 5.12, 18.115], [4.164, 3.433, 22.22], [0.282, 3.436, 23.694], [2.061, 4.015, 15.122], [3.242, 6.806, 18.187], [5.579, 5.188, 21.737], [3.05, 5.183, 21.932], [2.724, -0.068, 23.742], [3.685, 8.656, 13.875], [6.827, 1.682, 23.32], [0.704, 5.126, 19.577], [8.301, 5.183, 21.932], [6.828, 8.682, 23.32], [1.797, 3.452, 19.847], [8.666, 0.18, 16.653], [8.586, 9.165, 14.542], [7.973, 6.932, 23.744], [5.533, 3.436, 23.692], [5.577, 1.686, 21.735], [4.628, 8.582, 15.866], [1.579, 8.681, 23.322], [9.753, 3.384, 20.149], [8.984, 7.268, 16.73], [1.578, 5.182, 23.322], [4.165, 6.933, 22.221], [10.148, 9.244, 18.086], [4.926, 8.274, 17.905], [1.578, 1.682, 23.32], [0.282, -0.064, 23.693], [4.44, 3.372, 20.044], [9.416, 3.433, 22.22], [9.414, 6.935, 22.22], [0.282, 6.938, 23.696], [0.328, 1.687, 21.736], [6.957, 3.475, 19.978], [9.596, 0.169, 20.066], [5.907, 8.596, 19.628], [5.804, 5.17, 19.634], [3.051, 8.682, 21.932], [0.371, 3.401, 15.787], [4.684, 1.41, 15.671], [7.974, -0.068, 23.743], [4.454, 6.936, 20.057], [0.669, 1.732, 19.638], [6.996, 6.841, 19.809], [2.723, 6.93, 23.745], [3.05, 1.685, 21.931], [3.63, -0.23, 16.457], [8.3, 8.684, 21.932], [3.164, 0.017, 18.4], [2.724, 3.432, 23.746], [1.679, -0.03, 19.944], [9.414, -0.066, 22.219], [1.764, 6.818, 19.748], [5.858, 1.707, 19.644], [4.447, -0.128, 19.995], [4.163, -0.066, 22.219], [5.532, -0.063, 23.693], [0.329, 5.188, 21.738], [8.3, 1.684, 21.93], [5.532, 6.936, 23.696], [0.795, 8.658, 19.625], [0.329, 8.686, 21.736], [9.716, 5.065, 18.221], [2.309, 8.681, 18.268], [6.829, 5.182, 23.322], [5.579, 8.686, 21.737], [2.014, 5.066, 17.86], [3.867, 0.853, 13.999], [7.974, 3.432, 23.744], [3.261, 3.425, 18.295], [0.64, 0.046, 15.595], [2.098, 7.54, 14.093], [2.07, 1.679, 18.112], [3.284, 7.133, 16.141], [4.67, 1.694, 17.998], [7.296, 5.112, 18.041], [7.426, 1.725, 18.269], [10.082, 1.619, 15.941], [8.436, -0.059, 18.532], [6.619, 10.222, 13.277], [4.687, 10.273, 12.625], [6.102, 10.235, 15.768], [6.21, 7.967, 14.816], [6.914, -0.06, 19.854], [7.646, 8.677, 18.398], [8.796, 1.932, 14.448], [0.794, 7.829, 15.304], [7.412, 1.945, 13.264], [9.9, 2.017, 17.991], [3.501, 3.125, 16.166], [2.254, 5.729, 14.104], [8.458, 6.699, 18.36], [7.454, 3.761, 12.641], [8.462, 3.456, 18.587], [6.139, 2.249, 14.621], [9.885, 9.022, 16.017]]}, "run_times": ["melt and quench of 2 cells with the learned potential PET-MAD, 64 runs (170 atoms): 2,131 to 8,545 s each on 4 vCPUs (AMD EPYC, Intel Xeon).", "r²SCAN relaxation, 128 runs (170 atoms): 104 to 881 s each on 16 vCPUs (AMD EPYC, Intel Xeon).", "HSE06 single point, 3 runs (170 atoms): 659 to 1,040 s each on 16 vCPUs (AMD EPYC, Intel Xeon)."]}